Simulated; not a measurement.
{"material": "monolayer WSSe (Se side down) on Pb(111)", "family": "contacts to monolayer semiconductors", "design": {"channel": "Se-down-WSSe", "contact": "Pb", "face": null}, "system": "monolayer WSSe (Se side down) on Pb(111)", "channel": "WSSe (Se side down)", "contact": "Pb", "contact_structure": "fcc", "contact_face": "(111)", "method": "One unstrained sheet on a slab of the contact, relaxed in r²SCAN+rVV10 by our DFT code, with 0.1 eV of Gaussian smearing, from a structure that the learned potential PET-MAD had chosen and relaxed. The free sheet's HSE06 band edges, with spin–orbit shifts from r²SCAN in VASP, are placed by the electrostatic potential at the sheet's innermost atoms. The values are the cells' weighted mean.", "check_against_measurements": {"summary": "Against published spectra of 18 monolayers on clean conductors (such as those of Bruix et al.), hole barriers were 0.20 eV off (root mean square, and 0.64 at worst), and the change from one channel to another 0.13 eV off, while three monolayer transistors' electron barriers (Xing et al. and Liu et al.) were 0.16 to 0.63 eV under the calculated ones. The change from one contact to another is much less sure: in those spectra it was 0.23 eV off, no better than predicting no change (0.20), and in devices, mostly of thicker flakes that were calculated as one sheet, it was 0.34 eV off against 0.42, a gain that rests on one laboratory's series, with only 5 of 14 large calculated changes measured at half their size or more. One more measured contact gave no result, as its relaxation didn't settle. A later comparison, with one spectrum each of MoSSe, WSSe, PtTe₂, phosphorene, arsenene and PbI₂ (such as that of Sakano et al.), was worse: their hole barriers were 0.38 eV off (0.73 for phosphorene), and a change of channel 0.41 eV, against 0.73 for predicting none. Beyond those, only the dichalcogenides of Mo and W, PtSe₂, InSe and GaSe were compared. The other properties, the metallic compounds and most of the other contacts weren't.", "properties": {"electron barrier": {"bar": "missed, with an error of 0.23 eV in a change of contact in spectra, against 0.20 for predicting no change, though it met the bar in devices and, over all the spectra, for a change of channel", "least_change_taken_as_resolved": "0.45 eV"}, "hole barrier": {"bar": "missed, with an error of 0.23 eV in a change of contact in spectra, against 0.20 for predicting no change, though it met the bar in devices and, over all the spectra, for a change of channel", "least_change_taken_as_resolved": "0.45 eV"}}, "failed": {"a barrier's change between two contacts, against spectra": "an error in a change of 0.23 eV, against a bar of 0.40 and 0.20 for predicting no change, though it beat that against devices"}}, "limits": "This is an ideal, clean and static contact to an undoped sheet, unlike a metal that is evaporated straight onto one. The free sheet's edges are moved rigidly, which leaves out the contact's screening of the gap and the mixing of their states. Barriers read from transistors can be far lower. Only pure Fe, Co and Ni have spin, and no charge density wave is looked for, though a contact's free top layer can relax into one. The sheet can shift one thin slab's work function by up to about 0.3 eV.", "notes": ["its edges are moved with the potential at its middle, so once carriers enter a band that lies on one side, the barriers can be off by about 0.3 eV"], "definitions": "The electron barrier is the sheet's conduction edge less the Fermi level, and the hole barrier the Fermi level less its valence edge. The spacing is between the two facing planes of atoms. The work of separation parts the two without letting either relax.", "free_sheet": {"structure": "Janus 2H", "lattice_A": [3.233, 3.233], "ionisation_energy_eV": 5.216, "electron_affinity_eV": 3.286}, "values": {"electron_barrier_eV": 0.748, "hole_barrier_eV": 1.182, "work_function_of_slab_underside_eV": 3.859, "vacuum_level_change_on_adding_sheet_eV": 0.906, "rigid_work_of_separation_J_per_m2": 0.384, "spacing_between_outer_planes_A": 3.459}, "cells": [{"contact_thickness": "4 planes", "contact_strains": [0.0057, 0.0057], "area_A2": 171.99, "weight": 0.5, "values": {"electron_barrier_eV": 0.877, "hole_barrier_eV": 1.053, "work_function_of_slab_underside_eV": 4.012, "vacuum_level_change_on_adding_sheet_eV": 0.881, "rigid_work_of_separation_J_per_m2": 0.36, "spacing_between_outer_planes_A": 3.515}, "largest_force_eV_per_A": 0.015, "structure_from_learned_potential": {"cell_A": [[-1.616, -13.999, 0.0], [11.315, -8.4, 0.0], [0.0, 0.0, 29.256]], "symbols": ["W", "S", "Se", "W", "S", "Se", "W", "S", "Se", "W", "S", "Se", "W", "S", "Se", "W", "S", "Se", "W", "S", "Se", "W", "S", "Se", "W", "S", "Se", "W", "S", "Se", "W", "S", "Se", "W", "S", "Se", "W", "S", "Se", "W", "S", "Se", "W", "S", "Se", "W", "S", "Se", "W", "S", "Se", "W", "S", "Se", "W", "S", "Se", "Pb", "Pb", "Pb", "Pb", "Pb", "Pb", "Pb", "Pb", "Pb", "Pb", "Pb", "Pb", "Pb", "Pb", "Pb", "Pb", "Pb", "Pb", "Pb", "Pb", "Pb", "Pb", "Pb", "Pb", "Pb", "Pb", "Pb", "Pb", "Pb", "Pb", "Pb", "Pb", "Pb", "Pb", "Pb", "Pb", "Pb", "Pb", "Pb", "Pb", "Pb", "Pb", "Pb", "Pb", "Pb", "Pb", "Pb", "Pb", "Pb", "Pb", "Pb", "Pb", "Pb", "Pb", "Pb", "Pb", "Pb", "Pb", "Pb", "Pb", "Pb", "Pb", "Pb", "Pb"], "positions_A": [[6.521, -29.714, 20.724], [6.524, -27.846, 22.254], [6.526, -27.849, 19.027], [4.908, -26.911, 20.724], [4.906, -25.046, 22.254], [4.908, -25.047, 19.026], [3.288, -24.115, 20.724], [3.289, -22.246, 22.253], [3.286, -22.25, 19.026], [11.371, -32.51, 20.724], [11.371, -30.644, 22.255], [11.37, -30.641, 19.028], [9.753, -29.711, 20.725], [9.755, -27.844, 22.254], [9.759, -27.846, 19.027], [8.14, -26.911, 20.722], [8.139, -25.045, 22.251], [8.138, -25.045, 19.022], [6.522, -24.111, 20.721], [6.522, -22.244, 22.251], [6.521, -22.245, 19.021], [4.905, -21.313, 20.72], [4.907, -19.447, 22.253], [4.907, -19.447, 19.025], [3.291, -18.511, 20.724], [3.288, -16.645, 22.256], [3.29, -16.644, 19.028], [12.987, -29.712, 20.724], [12.989, -27.845, 22.255], [12.994, -27.845, 19.027], [11.372, -26.912, 20.723], [11.369, -25.045, 22.253], [11.373, -25.048, 19.023], [9.754, -24.113, 20.719], [9.754, -22.245, 22.249], [9.757, -22.244, 19.026], [8.136, -21.31, 20.718], [8.137, -19.447, 22.252], [8.141, -19.442, 19.023], [6.521, -18.513, 20.72], [6.52, -16.647, 22.254], [6.518, -16.644, 19.026], [4.903, -15.71, 20.724], [4.906, -13.844, 22.254], [4.909, -13.842, 19.027], [3.288, -12.912, 20.723], [3.288, -11.047, 22.254], [3.288, -11.046, 19.027], [12.987, -24.113, 20.724], [12.987, -22.245, 22.253], [12.992, -22.249, 19.024], [11.374, -21.311, 20.721], [11.372, -19.447, 22.254], [11.376, -19.444, 19.025], [9.755, -18.513, 20.723], [9.753, -16.647, 22.255], [9.755, -16.648, 19.028], [7.304, -16.816, 15.535], [4.44, -14.724, 15.536], [1.621, -12.618, 15.533], [-1.193, -10.523, 15.536], [7.662, -13.302, 15.536], [4.858, -11.206, 15.541], [2.039, -9.118, 15.535], [-0.811, -7.012, 15.541], [8.085, -9.802, 15.537], [5.266, -7.693, 15.54], [2.42, -5.623, 15.534], [-0.407, -3.517, 15.535], [8.5, -6.313, 15.533], [5.675, -4.198, 15.542], [2.832, -2.128, 15.536], [0.006, -0.027, 15.546], [6.062, -18.432, 12.793], [3.233, -16.332, 12.793], [0.404, -14.233, 12.793], [8.891, -20.532, 12.793], [6.466, -14.933, 12.793], [3.637, -12.833, 12.793], [0.808, -10.733, 12.793], [9.295, -17.032, 12.793], [6.87, -11.433, 12.793], [4.041, -9.333, 12.793], [1.212, -7.233, 12.793], [9.699, -13.533, 12.793], [7.274, -7.933, 12.793], [4.445, -5.833, 12.793], [1.616, -3.733, 12.793], [10.103, -10.033, 12.793], [6.466, -6.066, 9.726], [3.637, -3.966, 9.726], [0.808, -1.867, 9.726], [9.295, -8.166, 9.726], [5.254, -16.566, 9.726], [2.425, -14.466, 9.726], [-0.404, -12.366, 9.726], [8.082, -18.666, 9.726], [5.658, -13.066, 9.726], [2.829, -10.966, 9.726], [0.0, -8.866, 9.726], [8.487, -15.166, 9.726], [6.062, -9.566, 9.726], [3.233, -7.466, 9.726], [0.404, -5.366, 9.726], [8.891, -11.666, 9.726], [5.254, -7.7, 7.0], [2.425, -5.6, 7.0], [-0.404, -3.5, 7.0], [8.082, -9.8, 7.0], [5.658, -4.2, 7.0], [2.829, -2.1, 7.0], [0.0, 0.0, 7.0], [8.487, -6.3, 7.0], [4.445, -14.699, 7.0], [1.616, -12.599, 7.0], [-1.212, -10.5, 7.0], [7.274, -16.799, 7.0], [4.85, -11.199, 7.0], [2.021, -9.1, 7.0], [-0.808, -7.0, 7.0], [7.678, -13.299, 7.0]]}, "structure_after_dft": {"cell_A": [[-1.616, -13.999, 0.0], [11.315, -8.4, 0.0], [0.0, 0.0, 29.256]], "symbols": ["W", "S", "Se", "W", "S", "Se", "W", "S", "Se", "W", "S", "Se", "W", "S", "Se", "W", "S", "Se", "W", "S", "Se", "W", "S", "Se", "W", "S", "Se", "W", "S", "Se", "W", "S", "Se", "W", "S", "Se", "W", "S", "Se", "W", "S", "Se", "W", "S", "Se", "W", "S", "Se", "W", "S", "Se", "W", "S", "Se", "W", "S", "Se", "Pb", "Pb", "Pb", "Pb", "Pb", "Pb", "Pb", "Pb", "Pb", "Pb", "Pb", "Pb", "Pb", "Pb", "Pb", "Pb", "Pb", "Pb", "Pb", "Pb", "Pb", "Pb", "Pb", "Pb", "Pb", "Pb", "Pb", "Pb", "Pb", "Pb", "Pb", "Pb", "Pb", "Pb", "Pb", "Pb", "Pb", "Pb", "Pb", "Pb", "Pb", "Pb", "Pb", "Pb", "Pb", "Pb", "Pb", "Pb", "Pb", "Pb", "Pb", "Pb", "Pb", "Pb", "Pb", "Pb", "Pb", "Pb", "Pb", "Pb", "Pb", "Pb", "Pb", "Pb"], "positions_A": [[6.525, -29.711, 20.724], [6.526, -27.844, 22.253], [6.526, -27.845, 19.024], [4.908, -26.909, 20.724], [4.908, -25.044, 22.254], [4.909, -25.044, 19.018], [3.292, -24.113, 20.723], [3.291, -22.245, 22.253], [3.29, -22.246, 19.025], [11.374, -32.509, 20.722], [11.372, -30.642, 22.253], [11.372, -30.64, 19.022], [9.755, -29.709, 20.723], [9.757, -27.843, 22.253], [9.757, -27.843, 19.018], [8.142, -26.909, 20.723], [8.14, -25.043, 22.254], [8.14, -25.042, 19.019], [6.524, -24.109, 20.724], [6.523, -22.243, 22.254], [6.523, -22.243, 19.018], [4.908, -21.31, 20.723], [4.909, -19.444, 22.253], [4.908, -19.444, 19.018], [3.293, -18.509, 20.724], [3.291, -16.643, 22.254], [3.29, -16.642, 19.018], [12.99, -29.709, 20.725], [12.991, -27.842, 22.254], [12.993, -27.843, 19.023], [11.373, -26.911, 20.723], [11.373, -25.045, 22.254], [11.373, -25.045, 19.02], [9.757, -24.112, 20.724], [9.757, -22.243, 22.253], [9.757, -22.243, 19.028], [8.138, -21.309, 20.723], [8.141, -19.443, 22.253], [8.142, -19.444, 19.018], [6.525, -18.512, 20.722], [6.523, -16.645, 22.253], [6.522, -16.643, 19.024], [4.905, -15.71, 20.724], [4.907, -13.842, 22.253], [4.909, -13.842, 19.022], [3.29, -12.91, 20.722], [3.29, -11.044, 22.253], [3.291, -11.044, 19.018], [12.99, -24.111, 20.724], [12.991, -22.244, 22.253], [12.989, -22.245, 19.02], [11.375, -21.309, 20.724], [11.375, -19.443, 22.253], [11.376, -19.443, 19.019], [9.758, -18.511, 20.723], [9.757, -16.645, 22.254], [9.756, -16.645, 19.018], [7.28, -16.8, 15.506], [4.439, -14.702, 15.506], [1.607, -12.591, 15.51], [-1.204, -10.498, 15.502], [7.683, -13.295, 15.504], [4.864, -11.208, 15.509], [2.022, -9.087, 15.505], [-0.824, -7.002, 15.506], [8.078, -9.795, 15.503], [5.246, -7.703, 15.503], [2.432, -5.608, 15.507], [-0.394, -3.486, 15.511], [8.482, -6.307, 15.513], [5.661, -4.183, 15.504], [2.83, -2.104, 15.502], [-0.001, 0.007, 15.497], [6.062, -18.432, 12.759], [3.233, -16.332, 12.759], [0.404, -14.233, 12.759], [8.891, -20.532, 12.759], [6.466, -14.933, 12.759], [3.637, -12.833, 12.759], [0.808, -10.733, 12.759], [9.295, -17.032, 12.759], [6.87, -11.433, 12.759], [4.041, -9.333, 12.759], [1.212, -7.233, 12.759], [9.699, -13.533, 12.759], [7.274, -7.933, 12.759], [4.445, -5.833, 12.759], [1.616, -3.733, 12.759], [10.103, -10.033, 12.759], [6.466, -6.066, 9.769], [3.637, -3.966, 9.769], [0.808, -1.867, 9.769], [9.295, -8.166, 9.769], [5.254, -16.566, 9.769], [2.425, -14.466, 9.769], [-0.404, -12.366, 9.769], [8.082, -18.666, 9.769], [5.658, -13.066, 9.769], [2.829, -10.966, 9.769], [0.0, -8.866, 9.769], [8.487, -15.166, 9.769], [6.062, -9.566, 9.769], [3.233, -7.466, 9.769], [0.404, -5.366, 9.769], [8.891, -11.666, 9.769], [5.254, -7.7, 7.039], [2.425, -5.6, 7.039], [-0.404, -3.5, 7.039], [8.082, -9.8, 7.039], [5.658, -4.2, 7.039], [2.829, -2.1, 7.039], [0.0, 0.0, 7.039], [8.487, -6.3, 7.039], [4.445, -14.699, 7.039], [1.616, -12.599, 7.039], [-1.212, -10.5, 7.039], [7.274, -16.799, 7.039], [4.85, -11.199, 7.039], [2.021, -9.1, 7.039], [-0.808, -7.0, 7.039], [7.678, -13.299, 7.039]]}}, {"contact_thickness": "5 planes", "contact_strains": [0.0057, 0.0057], "area_A2": 171.99, "weight": 0.5, "values": {"electron_barrier_eV": 0.619, "hole_barrier_eV": 1.311, "work_function_of_slab_underside_eV": 3.705, "vacuum_level_change_on_adding_sheet_eV": 0.93, "rigid_work_of_separation_J_per_m2": 0.407, "spacing_between_outer_planes_A": 3.403}, "largest_force_eV_per_A": 0.011, "structure_from_learned_potential": {"cell_A": [[-1.616, -13.999, 0.0], [11.315, -8.4, 0.0], [0.0, 0.0, 32.037]], "symbols": ["W", "S", "Se", "W", "S", "Se", "W", "S", "Se", "W", "S", "Se", "W", "S", "Se", "W", "S", "Se", "W", "S", "Se", "W", "S", "Se", "W", "S", "Se", "W", "S", "Se", "W", "S", "Se", "W", "S", "Se", "W", "S", "Se", "W", "S", "Se", "W", "S", "Se", "W", "S", "Se", "W", "S", "Se", "W", "S", "Se", "W", "S", "Se", "Pb", "Pb", "Pb", "Pb", "Pb", "Pb", "Pb", "Pb", "Pb", "Pb", "Pb", "Pb", "Pb", "Pb", "Pb", "Pb", "Pb", "Pb", "Pb", "Pb", "Pb", "Pb", "Pb", "Pb", "Pb", "Pb", "Pb", "Pb", "Pb", "Pb", "Pb", "Pb", "Pb", "Pb", "Pb", "Pb", "Pb", "Pb", "Pb", "Pb", "Pb", "Pb", "Pb", "Pb", "Pb", "Pb", "Pb", "Pb", "Pb", "Pb", "Pb", "Pb", "Pb", "Pb", "Pb", "Pb", "Pb", "Pb", "Pb", "Pb", "Pb", "Pb", "Pb", "Pb", "Pb", "Pb", "Pb", "Pb", "Pb", "Pb", "Pb", "Pb", "Pb", "Pb", "Pb", "Pb", "Pb", "Pb", "Pb", "Pb"], "positions_A": [[4.04, -28.488, 23.504], [4.041, -26.622, 25.035], [4.042, -26.622, 21.808], [2.426, -25.686, 23.506], [2.423, -23.82, 25.036], [2.425, -23.819, 21.808], [0.807, -22.888, 23.504], [0.806, -21.021, 25.034], [0.811, -21.023, 21.804], [8.89, -31.29, 23.5], [8.89, -29.421, 25.031], [8.891, -29.42, 21.806], [7.272, -28.486, 23.501], [7.273, -26.622, 25.034], [7.276, -26.618, 21.804], [5.657, -25.688, 23.504], [5.656, -23.822, 25.036], [5.655, -23.821, 21.807], [4.039, -22.886, 23.505], [4.04, -21.02, 25.036], [4.044, -21.018, 21.808], [2.423, -20.087, 23.503], [2.423, -18.222, 25.035], [2.424, -18.22, 21.808], [0.807, -17.287, 23.504], [0.807, -15.421, 25.036], [0.806, -15.418, 21.807], [10.508, -28.487, 23.5], [10.507, -26.622, 25.034], [10.51, -26.618, 21.804], [8.89, -25.688, 23.505], [8.889, -23.822, 25.037], [8.89, -23.822, 21.809], [7.273, -22.89, 23.505], [7.275, -21.022, 25.036], [7.276, -21.024, 21.807], [5.659, -20.087, 23.505], [5.658, -18.222, 25.036], [5.66, -18.222, 21.808], [4.04, -17.29, 23.506], [4.04, -15.422, 25.036], [4.04, -15.425, 21.807], [2.424, -14.488, 23.504], [2.424, -12.622, 25.036], [2.43, -12.622, 21.807], [0.808, -11.688, 23.504], [0.806, -9.822, 25.034], [0.81, -9.824, 21.804], [10.504, -22.886, 23.505], [10.506, -21.02, 25.035], [10.509, -21.02, 21.808], [8.89, -20.087, 23.503], [8.891, -18.221, 25.033], [8.888, -18.222, 21.804], [7.273, -17.287, 23.504], [7.274, -15.42, 25.034], [7.272, -15.421, 21.804], [7.286, -16.797, 18.359], [4.458, -14.705, 18.362], [1.618, -12.625, 18.364], [-1.211, -10.516, 18.355], [7.7, -13.309, 18.354], [4.867, -11.213, 18.364], [2.022, -9.133, 18.358], [-0.795, -7.019, 18.378], [8.115, -9.816, 18.361], [5.262, -7.733, 18.363], [2.441, -5.631, 18.355], [-0.37, -3.522, 18.359], [8.489, -6.306, 18.364], [5.674, -4.225, 18.364], [2.86, -2.124, 18.363], [0.007, -0.018, 18.363], [6.062, -18.432, 15.594], [3.233, -16.332, 15.594], [0.404, -14.233, 15.594], [8.891, -20.532, 15.594], [6.466, -14.933, 15.594], [3.637, -12.833, 15.594], [0.808, -10.733, 15.594], [9.295, -17.032, 15.594], [6.87, -11.433, 15.594], [4.041, -9.333, 15.594], [1.212, -7.233, 15.594], [9.699, -13.533, 15.594], [7.274, -7.933, 15.594], [4.445, -5.833, 15.594], [1.616, -3.733, 15.594], [10.103, -10.033, 15.594], [6.466, -6.066, 12.688], [3.637, -3.966, 12.688], [0.808, -1.867, 12.688], [9.295, -8.166, 12.688], [5.254, -16.566, 12.688], [2.425, -14.466, 12.688], [-0.404, -12.366, 12.688], [8.082, -18.666, 12.688], [5.658, -13.066, 12.688], [2.829, -10.966, 12.688], [0.0, -8.866, 12.688], [8.487, -15.166, 12.688], [6.062, -9.566, 12.688], [3.233, -7.466, 12.688], [0.404, -5.366, 12.688], [8.891, -11.666, 12.688], [5.254, -7.7, 9.74], [2.425, -5.6, 9.74], [-0.404, -3.5, 9.74], [8.082, -9.8, 9.74], [5.658, -4.2, 9.74], [2.829, -2.1, 9.74], [0.0, 0.0, 9.74], [8.487, -6.3, 9.74], [4.445, -14.699, 9.74], [1.616, -12.599, 9.74], [-1.212, -10.5, 9.74], [7.274, -16.799, 9.74], [4.85, -11.199, 9.74], [2.021, -9.1, 9.74], [-0.808, -7.0, 9.74], [7.678, -13.299, 9.74], [4.041, -9.333, 7.0], [1.212, -7.233, 7.0], [9.699, -13.533, 7.0], [6.87, -11.433, 7.0], [4.445, -5.833, 7.0], [1.616, -3.733, 7.0], [10.103, -10.033, 7.0], [7.274, -7.933, 7.0], [3.233, -16.332, 7.0], [0.404, -14.233, 7.0], [8.891, -20.532, 7.0], [6.062, -18.432, 7.0], [3.637, -12.833, 7.0], [0.808, -10.733, 7.0], [9.295, -17.032, 7.0], [6.466, -14.933, 7.0]]}, "structure_after_dft": {"cell_A": [[-1.616, -13.999, 0.0], [11.315, -8.4, 0.0], [0.0, 0.0, 32.037]], "symbols": ["W", "S", "Se", "W", "S", "Se", "W", "S", "Se", "W", "S", "Se", "W", "S", "Se", "W", "S", "Se", "W", "S", "Se", "W", "S", "Se", "W", "S", "Se", "W", "S", "Se", "W", "S", "Se", "W", "S", "Se", "W", "S", "Se", "W", "S", "Se", "W", "S", "Se", "W", "S", "Se", "W", "S", "Se", "W", "S", "Se", "W", "S", "Se", "Pb", "Pb", "Pb", "Pb", "Pb", "Pb", "Pb", "Pb", "Pb", "Pb", "Pb", "Pb", "Pb", "Pb", "Pb", "Pb", "Pb", "Pb", "Pb", "Pb", "Pb", "Pb", "Pb", "Pb", "Pb", "Pb", "Pb", "Pb", "Pb", "Pb", "Pb", "Pb", "Pb", "Pb", "Pb", "Pb", "Pb", "Pb", "Pb", "Pb", "Pb", "Pb", "Pb", "Pb", "Pb", "Pb", "Pb", "Pb", "Pb", "Pb", "Pb", "Pb", "Pb", "Pb", "Pb", "Pb", "Pb", "Pb", "Pb", "Pb", "Pb", "Pb", "Pb", "Pb", "Pb", "Pb", "Pb", "Pb", "Pb", "Pb", "Pb", "Pb", "Pb", "Pb", "Pb", "Pb", "Pb", "Pb", "Pb", "Pb"], "positions_A": [[4.043, -28.484, 23.389], [4.045, -26.618, 24.919], [4.045, -26.618, 21.683], [2.431, -25.682, 23.389], [2.427, -23.817, 24.92], [2.427, -23.815, 21.684], [0.81, -22.886, 23.39], [0.812, -21.019, 24.92], [0.81, -21.02, 21.685], [8.893, -31.286, 23.39], [8.894, -29.417, 24.92], [8.894, -29.417, 21.697], [7.275, -28.482, 23.39], [7.278, -26.616, 24.92], [7.28, -26.617, 21.685], [5.661, -25.686, 23.388], [5.659, -23.819, 24.919], [5.657, -23.818, 21.691], [4.042, -22.883, 23.39], [4.044, -21.016, 24.919], [4.046, -21.015, 21.691], [2.426, -20.084, 23.388], [2.427, -18.218, 24.919], [2.426, -18.218, 21.683], [0.812, -17.284, 23.389], [0.809, -15.417, 24.92], [0.809, -15.414, 21.691], [10.513, -28.483, 23.39], [10.512, -26.617, 24.92], [10.512, -26.618, 21.685], [8.895, -25.684, 23.39], [8.893, -23.818, 24.92], [8.892, -23.819, 21.684], [7.278, -22.887, 23.39], [7.279, -21.018, 24.919], [7.279, -21.021, 21.691], [5.663, -20.083, 23.39], [5.662, -18.217, 24.92], [5.663, -18.218, 21.684], [4.045, -17.288, 23.389], [4.044, -15.42, 24.92], [4.042, -15.422, 21.691], [2.428, -14.485, 23.392], [2.43, -12.617, 24.92], [2.432, -12.618, 21.691], [0.811, -11.685, 23.389], [0.811, -9.82, 24.92], [0.81, -9.82, 21.685], [10.506, -22.883, 23.389], [10.51, -21.017, 24.919], [10.511, -21.016, 21.683], [8.895, -20.083, 23.388], [8.892, -18.218, 24.92], [8.892, -18.216, 21.685], [7.276, -17.283, 23.39], [7.276, -15.417, 24.92], [7.276, -15.416, 21.686], [7.264, -16.798, 18.282], [4.442, -14.702, 18.283], [1.62, -12.598, 18.283], [-1.208, -10.496, 18.293], [7.679, -13.304, 18.293], [4.846, -11.186, 18.287], [2.023, -9.105, 18.281], [-0.811, -6.999, 18.274], [8.09, -9.803, 18.282], [5.247, -7.703, 18.282], [2.419, -5.598, 18.292], [-0.4, -3.493, 18.282], [8.487, -6.291, 18.282], [5.669, -4.203, 18.287], [2.828, -2.097, 18.283], [-0.008, -0.009, 18.287], [6.062, -18.432, 15.612], [3.233, -16.332, 15.612], [0.404, -14.233, 15.612], [8.891, -20.532, 15.612], [6.466, -14.933, 15.612], [3.637, -12.833, 15.612], [0.808, -10.733, 15.612], [9.295, -17.032, 15.612], [6.87, -11.433, 15.612], [4.041, -9.333, 15.612], [1.212, -7.233, 15.612], [9.699, -13.533, 15.612], [7.274, -7.933, 15.612], [4.445, -5.833, 15.612], [1.616, -3.733, 15.612], [10.103, -10.033, 15.612], [6.466, -6.066, 12.778], [3.637, -3.966, 12.778], [0.808, -1.867, 12.778], [9.295, -8.166, 12.778], [5.254, -16.566, 12.778], [2.425, -14.466, 12.778], [-0.404, -12.366, 12.778], [8.082, -18.666, 12.778], [5.658, -13.066, 12.778], [2.829, -10.966, 12.778], [0.0, -8.866, 12.778], [8.487, -15.166, 12.778], [6.062, -9.566, 12.778], [3.233, -7.466, 12.778], [0.404, -5.366, 12.778], [8.891, -11.666, 12.778], [5.254, -7.7, 9.89], [2.425, -5.6, 9.89], [-0.404, -3.5, 9.89], [8.082, -9.8, 9.89], [5.658, -4.2, 9.89], [2.829, -2.1, 9.89], [0.0, 0.0, 9.89], [8.487, -6.3, 9.89], [4.445, -14.699, 9.89], [1.616, -12.599, 9.89], [-1.212, -10.5, 9.89], [7.274, -16.799, 9.89], [4.85, -11.199, 9.89], [2.021, -9.1, 9.89], [-0.808, -7.0, 9.89], [7.678, -13.299, 9.89], [4.041, -9.333, 7.243], [1.212, -7.233, 7.243], [9.699, -13.533, 7.243], [6.87, -11.433, 7.243], [4.445, -5.833, 7.243], [1.616, -3.733, 7.243], [10.103, -10.033, 7.243], [7.274, -7.933, 7.243], [3.233, -16.332, 7.243], [0.404, -14.233, 7.243], [8.891, -20.532, 7.243], [6.062, -18.432, 7.243], [3.637, -12.833, 7.243], [0.808, -10.733, 7.243], [9.295, -17.032, 7.243], [6.466, -14.933, 7.243]]}}], "notes_on_the_results": {"notes": ["the sheet is polar, so its ionisation energy and affinity are those of the side that faces the contact; on the free sheet's far side the vacuum level differs from that side's by +0.71 eV, in r²SCAN"]}, "run_times": ["starting structure from the learned potential PET-MAD, 2 runs (121 to 137 atoms): 35 to 36 s each on 16 vCPUs (Intel Xeon).", "r²SCAN+rVV10 relaxation in our DFT code, 2 runs (121 to 137 atoms): 1,406 to 1,569 s each on 60 vCPUs (Intel Xeon).", "r²SCAN+rVV10 single point in our DFT code, 2 runs (121 to 137 atoms): 304 to 539 s each on 60 vCPUs (Intel Xeon).", "r²SCAN+rVV10 single points on the whole and its two parts in our DFT code, 2 runs (121 to 137 atoms): 390 to 597 s each on 60 vCPUs (AMD EPYC, Intel Xeon)."]}